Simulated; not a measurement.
{"step": "Co(iPr-amd)* → Co(CH3CH(CH2)NC(CH3)NCH(CH3)CH3)* + H*", "abbreviations": {"iPr-amd": "N,N'-diisopropylacetamidinate, C8H17N2"}, "face": "Co(0001)", "about": "Part of a network of reactions for the thermal atomic layer deposition of Co on itself. The slab was cut from the crystal at rev-vdW-DF2's lattice (a = 2.478, c = 4.003 Å), and is 6.0 Å thick, with its lowest 50% of atoms held. It's a magnet in rev-vdW-DF2, with up to 1.7 μB on an atom, and the learned potentials that proposed its structures take no spin. In rev-vdW-DF2's tests of this slab with Cl, CO and an adatom, a finer k-mesh than the energies' moved an energy of adsorption by up to 0.02 eV (1.2%), a wider cell (where the site was the same) by 0.01 eV (0.7%), and more held layers by 0.02 eV (0.9%), where the percentages are of those energies' mean size. r²SCAN+rVV10 makes the clean slab a stronger magnet than rev-vdW-DF2 does (1.80 μB an atom against 1.67), and can stand apart on it: counted from CH₄ and H₂, it puts a C atom 0.67 eV higher, against at most 0.13 on the pure metals without spin.", "method": "Plane-wave PAW DFT in our DFT code. rev-vdW-DF2 made the structures and vibrations, from starts that learned potentials proposed, and r²SCAN+rVV10, optB88-vdW and RPBE are single points on those structures. optB88-vdW is close kin to rev-vdW-DF2, so their agreement shows little, and RPBE has no dispersion, so it binds large fragments too weakly. A star marks what is adsorbed. Each fragment is alone in its cell on a clean face, where a film that grows is crowded and rough. Energies are electronic, with no zero-point energy unless they say so. The slab is Co100, with its lowest 50 atoms held, in a cell of 1.33 nm² by 25 Å, with a dipole correction. Its k-mesh is 2×2 shifted for structures and 2×2 shifted for energies, which are extrapolated from a Gaussian smearing of 0.2 eV. Each energy had a search for lower electronic states. rev-vdW-DF2's also tested for a magnet, and the other methods have spin only where it found one. Wavenumbers are with the slab held still, so by the reduced mass the stretch of a bond to one of its atoms is too low, by up to about half where that atom is much the lighter. Reactants and products are each at their lowest found, and apart, from runs that aren't among those timed here. Atoms count as bonded within 1.22 times the sum of their covalent radii plus 0.1 Å, and hollows of different stacking aren't told apart.", "search": "The learned potential PET-MAD began 18 scans and 40 guesses with the bonds half made, and refined the lowest, which it also tried at 24 other places. Another learned potential climbed from 32 copies of the lowest tops. DFT tried 4 of the lowest paths, and a lower one may exist. Moves between sites and conformers are taken to be faster than the step. One calculator jumped between all these structures, which is the likely cause of any warning on its trajectory's energy.", "known_errors": ["Against 15 barriers of small molecules on Ru, Rh, Ir and NiAl, derived from measurements (three are those of functionals that match molecular beams, one of them RPBE), the mean absolute error was 0.41 eV (46% of the mean size) in rev-vdW-DF2, 0.50 (55%) in r²SCAN+rVV10, 0.35 (39%) in optB88-vdW and 0.16 (18%) in RPBE. On average rev-vdW-DF2 put the 7 from the gas 0.56 eV (77%) too low, the 5 splittings on the surface 0.29 eV (31%) too low and the 3 recombinations 0.28 eV (22%) too high. In rev-vdW-DF2, 29 differences between them of over 0.2 eV (0.87 on average) were 58% off, and 86% had the right sign. So rev-vdW-DF2 missed our pass mark (0.2 eV and 25%, with differences under 50% off and 85% right in sign). RPBE met it. Trends between faces are barely tested. No measured case had a halogen, a precursor or a large ligand, or was on Mo or a silicide.", "In all 26 whole reactions that were checked against tabulated enthalpies (of metal halides, carbonyls and RuO₄), all four methods put the way from the gaseous precursor to the film too far uphill, by a mean 1.6 to 1.9 eV a molecule (47% to 57% of the mean size). Their spread doesn't show this error, and how it's shared among the steps is unknown.", "A random 162 steps were searched again on PET-MAD alone, about three times as hard and from another seed. In rev-vdW-DF2 its top was over 0.1 eV lower (about 14% of a typical barrier) in 24, and that much higher in 11. Only 10 of the lower ones were converged saddles that lead to the products, and those were at most 0.5 eV lower.", "As a test of the program alone, VASP made r²SCAN+rVV10 single points on the same structures for 1099 steps of smaller fragments without spin. Its barriers differed from our DFT code's by a mean 0.004 eV (0.6% of their mean size), and by at most 0.03."], "outcome": "The top is a saddle that was converged on DFT's forces, with a negative curvature along its mode. DFT relaxations from its two sides gave the structures before and after it. Those could stop at 0.05 eV/Å, so either may be a shelf and no true minimum.", "top_above_the_reactants_eV": {"rev-vdW-DF2": 0.87, "r²SCAN+rVV10": 1.03, "optB88-vdW": 0.99, "RPBE": 1.21, "range": "0.34 eV, 33% of their mean size (0.16 eV without RPBE)"}, "reaction_energy_eV": {"rev-vdW-DF2": -0.11, "r²SCAN+rVV10": -0.21, "optB88-vdW": 0.04, "RPBE": 0.16, "range": "0.37 eV, 285% of their mean size (0.25 eV without RPBE)", "signs": "differ"}, "rates": {"about": "By transition-state theory, at kT/h over the highest in free energy of the top and the two sides, with no tunnelling, diffusion or count of equivalent paths. Where two fragments meet, a constant is per site, and is to be multiplied by both coverages. The adsorbate's atoms vibrate harmonically on a rigid slab, with imaginary modes and those under 50 cm⁻¹ raised to that, which understates the entropy of what is loosely bound.", "°C": [200, 300, 400], "forward": {"rev-vdW-DF2_zero_point_change_to_the_top_eV": -0.16, "rev-vdW-DF2_prefactor_over_the_top_at_300_°C_per_s": "8.6e+12", "log10_rate_constant_per_s": {"rev-vdW-DF2": [5.3, 6.7, 7.7], "r²SCAN+rVV10": [3.6, 5.3, 6.5], "optB88-vdW": [4.1, 5.7, 6.8], "RPBE": [1.7, 3.7, 5.1], "range": [3.6, 3.0, 2.6], "range_without_RPBE": [1.7, 1.4, 1.2]}}, "backward": {"rev-vdW-DF2_zero_point_change_to_the_top_eV": -0.02, "rev-vdW-DF2_prefactor_over_the_top_at_300_°C_per_s": "5.2e+13", "log10_rate_constant_per_s": {"rev-vdW-DF2": [3.3, 5.2, 6.5], "r²SCAN+rVV10": [0.6, 3.0, 4.6], "optB88-vdW": [3.7, 5.5, 6.8], "RPBE": [2.6, 4.6, 6.1], "range": [3.1, 2.5, 2.2], "range_without_RPBE": [3.1, 2.5, 2.2]}}}, "in_rev-vdW-DF2": {"apart": {"Co(iPr-amd)*": "Co to 3 Co; N to 2 Co", "Co(CH3CH(CH2)NC(CH3)NCH(CH3)CH3)*": "Co to 3 Co; C to 3 Co; H to 1 Co; N to 2 Co", "H*": "H to 3 Co"}, "along_the_path": {"before": {"eV_against_the_top_on_the_structures_mesh": -0.58, "parting_C21–H24_Å": 1.12, "bonded": "Co to 3 Co; N to 1 Co (×2)"}, "top": {"eV_against_the_top_on_the_structures_mesh": 0.0, "parting_C21–H24_Å": 1.55, "bonded": "Co to 3 Co; N to 1 Co (×2); C to 1 Co; H to 1 Co"}, "after": {"eV_against_the_top_on_the_structures_mesh": -0.69, "parting_C21–H24_Å": 2.72, "bonded": "Co to 3 Co; N to 1 Co (×2); C to 2 Co; H to 1 Co; H to 3 Co"}}, "at_the_top": {"bonds_to_the_slab_Å": {"Co1–Co(s)": [2.19, 2.2, 2.45], "N7–Co(s)": [2.08], "N18–Co(s)": [2.01], "C21–Co(s)": [2.11], "H24–Co(s)": [1.54]}, "own_bonds_Å": {"C2–C6": 1.51, "Co1–N7": 1.99, "C6–N7": 1.38, "N7–C8": 1.5, "C8–C10": 1.53, "C8–C14": 1.53, "C6–N18": 1.33, "N18–C19": 1.48, "C19–C21": 1.52, "C19–C25": 1.53}, "bader_charge_e": -0.42, "bader_charges_e": {"Co1": 0.26, "C2": 0.02, "C6": 0.93, "N7": -1.07, "C8": 0.3, "C10": 0.01, "C14": 0.01, "N18": -1.08, "C19": 0.34, "C21": -0.16, "C25": 0.01}, "work_function_eV": {"clean": 5.22, "with_it": 3.74}, "d_band_centre_of_the_bonded_atoms_when_clean_eV": -1.39, "moment_of_the_cell_μB": {"clean": 165.6, "with_it": 166.07}, "largest_move_of_a_slab_atom_Å": 0.19, "wavenumbers_cm-1": "919i 47 54 60 88 101 110 136 146 161 175 183 194 200 221 230 250 268 302 307 333 367 413 418 429 495 514 559 580 671 731 757 822 858 896 915 928 940 965 995 1002 1029 1099 1109 1121 1135 1148 1160 1256 1269 1289 1303 1344 1347 1354 1357 1369 1380 1404 1417 1420 1424 1426 1436 1444 1457 1459 1778 2742 2853 2858 2906 2911 2924 2956 2962 2970 2979 2990 3009 3010 3012 3019 3130", "structure_Å": "Co1 0.00 0.00 1.68; C2 1.12 -2.24 4.41; H3 0.12 -2.29 4.86; H4 1.65 -3.17 4.68; H5 1.65 -1.41 4.87; C6 1.04 -2.11 2.91; N7 1.60 -1.03 2.27; C8 2.66 -0.19 2.93; H9 3.08 0.38 2.07; C10 2.12 0.89 3.87; H11 2.94 1.57 4.14; H12 1.35 1.49 3.36; H13 1.69 0.50 4.81; C14 3.84 -0.99 3.47; H15 4.15 -1.76 2.74; H16 4.70 -0.31 3.60; H17 3.65 -1.48 4.43; N18 0.41 -3.03 2.18; C19 -0.46 -3.98 2.91; H20 0.01 -4.23 3.88; C21 -0.59 -5.31 2.18; H22 0.39 -5.80 2.10; H23 -1.23 -5.99 2.77; H24 -1.81 -5.10 1.25; C25 -1.82 -3.34 3.21; H26 -2.35 -3.08 2.28; H27 -2.46 -4.04 3.77; H28 -1.73 -2.41 3.79; Co(s) -0.90 -1.01 -0.06; Co(s) 1.68 -0.97 0.19; Co(s) 0.44 1.29 -0.04; Co(s) 0.41 -3.11 0.17; Co(s) -0.82 -5.29 0.08"}}, "notes": ["Whatever has over nine atoms other than H is in a wider cell than the rest. Each energy is taken against its own cell's clean slab."], "doubts": ["Some of these results are doubtful; see the notes after them."], "notes_on_the_results": {"doubts": ["Co(CH3CH(CH2)NC(CH3)NCH(CH3)CH3)* changes the cell's moment by +1.1 μB in rev-vdW-DF2, but by +3.1 in r²SCAN+rVV10, so their magnetic states may differ.", "The top changes the cell's moment by +0.5 μB in rev-vdW-DF2, but by +3.0 in r²SCAN+rVV10, so their magnetic states may differ."]}, "run_times": ["a search for a fragment's poses with the learned potential PET-MAD (128 atoms): 1,479 s on 16 vCPUs (Intel Xeon).", "a search for a step's saddles with the learned potential PET-MAD (128 atoms): 1,162 s on 16 vCPUs (AMD EPYC).", "rev-vdW-DF2 search for a saddle and its ends in our DFT code, with the learned potential PET-MAD choosing the steps, 2 runs (128 atoms): 5,253 to 5,596 s each on 16 vCPUs (AMD EPYC, Intel Xeon).", "rev-vdW-DF2 relaxation of a slab in our DFT code (100 atoms): 225 s on 16 vCPUs (AMD EPYC).", "rev-vdW-DF2 single point on a slab in our DFT code, with a search for lower electronic states, 3 runs (100 to 128 atoms): 469 to 685 s each on 16 vCPUs (Intel Xeon).", "r²SCAN+rVV10 single point on a slab in our DFT code, with a search for lower electronic states, 2 runs (100 to 128 atoms): 799 to 836 s each on 16 vCPUs (AMD EPYC, Intel Xeon).", "optB88-vdW single point on a slab in our DFT code, with a search for lower electronic states, 2 runs (100 to 128 atoms): 289 to 1,025 s each on 16 vCPUs (AMD EPYC, Intel Xeon).", "RPBE single point on a slab in our DFT code, with a search for lower electronic states, 2 runs (100 to 128 atoms): 297 to 323 s each on 16 vCPUs (AMD EPYC).", "searches for saddles and their ends with a learned potential, and not DFT (128 atoms): 9 s on one shared H100.", "rev-vdW-DF2 force constants of an adsorbate by finite differences in our DFT code, 5 runs (128 atoms): 1,599 to 4,245 s each on 16 vCPUs (AMD EPYC, Intel Xeon)."]}